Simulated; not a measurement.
{"formula": "Li2NbS3", "space_group": "P-1", "property": "spin–orbit splittings at the band edges", "method": {"name": "r²SCAN with spin–orbit coupling", "program": "dft", "known_error": "In our tests on 11 semiconductors with no atom heavier than tellurium, r²SCAN's split-off energies were typically 5% under the measured ones (in Carrier and Wei, arXiv:cond-mat/0403409), while its gaps are usually too narrow, and its spin splittings have had only one test against measurement (Sakano et al., arXiv:1205.3005)."}, "notes": ["The bands, and so the gap, were made self-consistent with spin–orbit coupling, with no atom moved.", "The crystal has an inversion, which with time reversal keeps every level twofold, so no band's spins are split.", "Coordinates of k are in the reciprocal axes of the conventional cell."], "caution": "The crystal's structure or ground state is in some doubt; see the notes after the results.", "values": {"r²SCAN_gap_without_the_coupling_eV": 0.47, "r²SCAN_gap_with_the_coupling_eV": 0.47, "valence_top_at": "near k = (0.04, −0.08, 0.29)", "conduction_bottom_at": "zone-boundary point k = (0, 0.5, 0)", "valence_spin_splitting_meV": 0, "valence_spin_splitting_coefficient_α_eV_Å": 0, "conduction_spin_splitting_meV": 0, "conduction_spin_splitting_coefficient_α_eV_Å": 0}, "structure": {"cell": {"a": 6.174, "b": 6.176, "c": 6.456, "alpha": 81.76, "beta": 70.64, "gamma": 60.64}, "sites": [["Li", "1a", 0, 0, 0], ["Li", "1f", 0.5, 0, 0.5], ["Li", "2i", 0.135, 0.6852, 0.4989], ["Nb", "2i", 0.3594, 0.3606, 0.0013], ["S", "2i", 0.0732, 0.3523, 0.7714], ["S", "2i", 0.2761, 0.9968, 0.2288], ["S", "2i", 0.4254, 0.6594, 0.7408]], "relaxed_in": "r²SCAN", "starting_structure": "a calculated one from the Materials Project"}, "ground_state": {"method": "r²SCAN", "program": "dft", "energy_above_hull_meV_per_atom": 44, "magnetic_order": "none"}, "notes_on_the_results": {"notes": ["Without the coupling, neither edge is a threefold level that lies clear of the other bands, so no split-off energy is given.", "The remaining notes are on the crystal's structure and ground state.", "In r²SCAN, a gap as narrow as this crystal's is often half the real one, or less."]}, "run_times": {"this_property": ["r²SCAN+SOC single point with band energies (12 atoms, 100 k-points, with a search for the band edges over many further k-points): 17 s on 16 vCPUs (Intel Xeon)."]}}